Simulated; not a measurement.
{"formula": "Tl2HfCl2F4", "space_group": "C2/m", "property": "electric field gradients and quadrupole couplings", "method": {"name": "r²SCAN+rVV10", "program": "dft", "known_error": "In our tests on 74 crystals, 83 quadrupole couplings of various elements lay typically 10% from the measured ones, and within 25% four times in five, though small ones can be far off."}, "notes": ["The gradients are for atoms at rest. Vzz is the tensor's principal value of largest size. A coupling is the size of eQVzz/h, for the isotope's tabulated quadrupole moment Q (Stone, IAEA, INDC(NDS)-0833, 2021).", "Spin–orbit coupling is left out, which can move the gradients at and beside Tl and Hf. In our tests it moved some heavy elements' by next to nothing, and Bi's in Bi₂Se₃ by over half.", "We haven't compared a gradient at Tl with measurement, so the known error doesn't cover it.", "The remaining notes are on the crystal's structure and ground state.", "The gap of a halide in r²SCAN+rVV10 is typically 25 to 35% too narrow, by our tests.", "With spin–orbit coupling a gap in r²SCAN+rVV10 is usually too narrow, so it needn't be nearer the real one than the gap without."], "caution": "Some of these results are doubtful; see the notes after them.", "values": {"sites": {"Tl": {"Vzz_1e21_V_per_m2": 5.61, "asymmetry": 0.56}, "Hf": {"Vzz_1e21_V_per_m2": 40.1, "asymmetry": 0.26, "isotope": "177Hf", "quadrupole_coupling_size_MHz": 3265, "highest_NQR_line_MHz": 695}, "Cl": {"Vzz_1e21_V_per_m2": 6.15, "asymmetry": 0.23, "Vzz_axis": "towards a neighbouring Hf", "isotope": "35Cl", "quadrupole_coupling_size_MHz": 12.1, "highest_NQR_line_MHz": 6.13}, "F": {"Vzz_1e21_V_per_m2": 2.84, "asymmetry": 0.82}}}, "structure": {"cell": {"a": 11.737, "b": 6.212, "c": 5.15, "beta": 94.54}, "sites": [["Tl", "4i", 0.3585, 0, 0.3446], ["Hf", "2a", 0, 0, 0], ["Cl", "4i", 0.189, 0, 0.8101], ["F", "8j", 0.0558, 0.2311, 0.2443]], "relaxed_in": "r²SCAN+rVV10", "starting_structure": "a calculated one from the Alexandria database"}, "ground_state": {"method": "r²SCAN+rVV10", "program": "dft", "energy_above_hull_meV_per_atom": 104, "magnetic_order": "none"}, "notes_on_the_results": {"notes": ["By Löwdin's projections, Cl's p orbital along the axis of Vzz holds 1.74 electrons, and the two across it 1.83 each on average. These counts move charge from anions to cations, so they compare only between sites with like neighbours, and to about 0.03 electron. In our tests an imbalance of under 0.2 electron followed the gradient poorly.", "Where the asymmetry is near 1, Vzz's sign and axis say little."]}, "run_times": {"this_property": ["r²SCAN+rVV10 single point with electric field gradients (9 atoms, 192 k-points): 9 s on 4 vCPUs (AMD EPYC).", "r²SCAN+rVV10 single point (9 atoms, 192 k-points): 13 s on 4 vCPUs (AMD EPYC).", "Together these used 88 vCPU-seconds."]}}